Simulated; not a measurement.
{"formula": "TiMoGa6", "space_group": "P4/mmm", "property": "Bader charges", "method": {"name": "r²SCAN, with Bader's analysis of the density", "program": "our DFT code", "known_error": "In our tests on over 100 crystals, our DFT code's and VASP's mean charges of an element differed by 0.01 e in the median, and by about 0.3 e at most, in perchlorates, where our DFT code's match a calculation with all the electrons."}, "notes": ["Sites are numbered by element in the order of the structure's list, and are given only where an element's atoms differ by 0.05 e or more.", "A Bader charge is not an oxidation state: in a salt it's usually smaller, and in an alloy it also counts how the atoms share the space.", "Our own script averages the atoms' charges, and gives any maximum of the density on a bond between two like atoms of a non-metal or metalloid to those atoms.", "Electrons between the atoms, as in an electride, count as an atom's unless the density has a maximum there."], "structure": {"cell": {"a": 3.75, "c": 8.588}, "sites": [["Ti", "1a", 0, 0, 0], ["Mo", "1d", 0.5, 0.5, 0.5], ["Ga", "1b", 0, 0, 0.5], ["Ga", "1c", 0.5, 0.5, 0], ["Ga", "4i", 0, 0.5, 0.2472]], "relaxed_in": "r²SCAN", "starting_structure": "a calculated one, made by putting other elements into a structure from the Materials Project or the Crystallography Open Database and relaxing it with the learned potential PET-OMat"}, "values": {"mean_charges_e": {"Ti": 1.16, "Mo": 0.11, "Ga": -0.21}, "charges_of_unlike_sites_e": {"Ga1": -0.03, "Ga2": -0.42, "Ga3": -0.21}, "mean_basin_volumes_Å3": {"Ti": 10.8, "Mo": 17.1, "Ga": 15.5}}, "ground_state": {"method": "r²SCAN", "program": "our DFT code", "energy_above_hull_meV_per_atom": 35, "magnetic_order": "none"}, "run_times": {"this_property": ["Our DFT code, r²SCAN single point with Bader charges (8 atoms, 726 k-points): 22 s on 4 vCPUs (AMD EPYC)."]}}